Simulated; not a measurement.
{"formula": "Na5VCl8", "space_group": "Cmmm", "property": "band gap", "method": {"name": "HSE06, without phonons or spin–orbit coupling", "program": "dft", "known_error": "In our tests on 44 magnetic insulators of 3d metals, HSE06 missed the measured gap, mostly an edge of absorption, by 0.7 eV on average, and was usually too wide."}, "notes": ["The least direct gap is taken within one spin.", "Excitations within a partly filled d shell can absorb light far below this gap.", "Coordinates of k are in the reciprocal axes of the conventional cell.", "The remaining notes are on the crystal's structure and ground state.", "r²SCAN+U+rVV10 can choose the wrong magnetic order, or give one to a crystal that really has none."], "caution": "The crystal's structure or ground state is in some doubt; see the notes after the results.", "values": {"band_gap_eV": 3.04, "gap_type": "indirect, but nearly direct", "valence_top_at": "zone-boundary point k = (0, 1, 0.5)", "conduction_bottom_at": "Γ", "least_direct_gap_eV": 3.05, "least_direct_gap_at": "zone-boundary point k = (0, 1, 0)", "sizes_of_the_largest_moments_within_atomic_spheres_μB": {"V": 1.77}}, "structure": {"cell": {"a": 7.731, "b": 11.037, "c": 7.814}, "sites": [["Na", "2a", 0, 0, 0], ["Na", "8m", 0.25, 0.25, 0.2447], ["V", "2d", 0, 0, 0.5], ["Cl", "4i", 0, 0.2464, 0], ["Cl", "4j", 0, 0.2225, 0.5], ["Cl", "8o", 0.2195, 0, 0.2856]], "relaxed_in": "r²SCAN+U+rVV10 (U = 1 eV on V)", "starting_structure": "a calculated one, made by putting other elements into a structure from the Materials Project or the Crystallography Open Database and relaxing it with the learned potential PET-OMat"}, "ground_state": {"method": "r²SCAN+U+rVV10", "program": "dft", "energy_above_hull_meV_per_atom": 7, "band_gap_eV": 1.64, "magnetic_order": "ferromagnetic", "kind_of_order_is_decided_in_this_method": false}, "notes_on_the_results": {"notes": ["Both edges belong to the majority spin.", "The remaining notes are on the crystal's structure and ground state.", "The magnetic order is undecided, since the lowest states are too close to rank with confidence.", "The gap depends on the order: in r²SCAN+U+rVV10 and on the same k-points, another state, with opposed spins and no net moment, has a gap that is 0.11 eV wider."]}, "run_times": {"this_property": ["HSE06 single point with band energies (14 atoms, 3×3×3 k-mesh, bands at 6 k-points, spin-polarised): 39 s on 16 vCPUs (Intel Xeon)."]}}